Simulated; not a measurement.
{"formula": "Sr3NpO6", "space_group": "R-3", "property": "magnetic ground state among collinear orders", "method": {"name": "r²SCAN", "program": "dft", "known_error": "On compounds of Ce, Yb and the actinides in our tests, it told rightly whether a magnet has a net moment or is an antiferromagnet in 29 of 41, and gave moments to 30 of 43 that have no magnetic order."}, "notes": ["The moments are spins alone, and a site's is that within a sphere whose radius is about 0.4 of its atom's shortest bond.", "A label such as Np1 counts that element's sites, in the structure's order.", "The values with spin–orbit coupling rest on a further run, with no atom moved and the spins started along c. All the others leave it out. A small change in an actinide's spin doesn't show that the coupling matters little.", "A partly filled 5f shell has several states in r²SCAN, and a calculation can end in one that is up to 0.1 eV per atom above the lowest, with another gap and another ranking of the magnetic orders.", "The moments on neptunium are the spins alone, without the orbital moment, which opposes the spin and is usually as large or larger. The real moments on neptunium, and their order, may be quite different, or they may vanish.", "r²SCAN puts the filled 5f levels of neptunium too high and the empty ones too low, so the real gap may be much wider than r²SCAN's, as it was by 1.5 to 2 eV in our tests of three dioxides.", "With spin–orbit coupling a gap in r²SCAN is usually too narrow, so it needn't be nearer the real one than the gap without."], "caution": "Some of these results are doubtful; see the notes after them.", "values": {"magnetic_order": "ferrimagnetic", "kind_of_order_is_decided_in_this_method": false, "net_moment_μB_per_formula_unit": 0.0, "site_moments_μB": {"Np1": 1.02, "Np2": -1.04, "O1": -0.04, "O2": 0.04}, "with_spin_orbit": {"sizes_of_spin_moments_μB": {"Np": 0.95}}, "without_it_on_the_same_k_points": {"sizes_of_spin_moments_μB": {"Np": 1.03}}, "list_of_orders": [{"order": "spins opposed in none of the Np1–Np2 pairs at 5.92 Å, 2/3 at 6.14 Å and 2/3 of the Np1–Np1 pairs at 7.03 Å", "energy_meV_per_magnetic_atom": -0.1}, {"order": "the ground state's order (spins opposed in all of the Np1–Np2 pairs at 5.92 Å, all at 6.14 Å and none of the Np1–Np1 pairs at 7.03 Å)", "energy_meV_per_magnetic_atom": -0.1}, {"order": "spins opposed in half of the Np1–Np2 pairs at 5.92 Å, half at 6.14 Å and 1/3 of the Np1–Np1 pairs at 7.03 Å", "energy_meV_per_magnetic_atom": -0.1}, {"order": "parallel spins", "energy_meV_per_magnetic_atom": 0}]}, "structure": {"cell": {"a": 10.069, "c": 11.845}, "sites": [["Sr", "18f", 0.0381, 0.2678, 0.21], ["Np", "3a", 0, 0, 0], ["Np", "3b", 0, 0, 0.5], ["O", "18f", 0.0256, 0.1748, 0.8935], ["O", "18f", 0.0287, 0.1889, 0.408]], "relaxed_in": "r²SCAN", "starting_structure": "a calculated one from the Alexandria database"}, "ground_state": {"method": "r²SCAN", "program": "dft", "energy_above_hull_meV_per_atom": 0}, "notes_on_the_results": {"notes": ["By their coarse meshes of k-points, the list's energies can be several meV off.", "The lowest orders that were compared lie within 1 meV per magnetic atom of each other, so in this method the crystal would order only below about 10 K, if at all, unless other pairs of spins couple more strongly.", "The magnetic order is undecided, since the lowest states are too close to rank with confidence. One of them has a net moment of 0.5 μB per formula unit, and the values are for another. Its opposed Np moments are equal, as in an antiferromagnet, and it counts as ferrimagnetic only because no symmetry relates their sites. Spins are opposed in all of the Np1–Np2 pairs at 5.92 Å and in all at 6.14 Å.", "No state is clearly lower than this one, of those found from eight collinear starts. The list's distances and energies, per Np, are from rougher runs with fewer k-points, on the structure relaxed from parallel spins. With the full k-points, and relaxed only where that promised a gain, this state lies 0.1 meV per Np below parallel spins. Relaxing this order promised next to no gain, so its structure is the one to which the parallel start relaxed. The list leaves out further states, from −0.1 up."]}}